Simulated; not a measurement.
{"material": "amorphous SiO₂/largely crystalline HfO₂ with an oxide layer of 75% V and 25% Y", "family": "dipole layers between amorphous silica and largely crystalline hafnia", "design": {"dopant": "V", "codopant": "Y", "share": 25}, "added_cations_1e14_per_cm2": {"V": 5.44, "Y": 1.81}, "method": "Learned potentials made this structure. NEP89 quenched the two films, and PET-MAD relaxed them, and then, with every mass set to 25 u, melted the middle of the stack at 5000 K, held it at 3200 K for 4.5 ps, cooled it to 1400 K in 9 ps and then to 100 K, and relaxed it. r²SCAN at 500 eV (PAW, Γ point, dipole correction) then relaxed it for up to 12 steps, towards 0.12 eV/Å. Atoms tagged 0 stayed where the potentials put them, and those tagged 2 moved as one body. The undoped stacks' and crystalline oxides' values were calculated beforehand in the DFT code, with the same PAW files. A threshold shift is the vacuum step of a blank, which is the same stack with a layer of HfO₂, less this stack's.", "check_against_measurements": "This method missed its check: for six elements, differences between mean shifts were 0.32 V off, where 0.25 was allowed and predicting no change gives 0.44. That supports a large change's direction, and not its size. The other quantities are unchecked. No measured shift was compared for V. Measured with Y alone, in other stacks: −0.14 V for 0.1 nm of its oxide, and −0.22 V for 0.7 nm (Zheng et al., IEEE Transactions on Electron Devices, 2022).", "limits": "There is no silicon channel, gate metal or fixed charge, and the layer was put at the interface by hand. The potentials have no explicit long-range electrostatics. PET-MAD's energies favour large dipoles more than r²SCAN's do, so it probably exaggerates differences between layers. The slab's free faces can set its gap. The melt's height is fixed by an assumed volume for each oxide, which the added thickness mostly repeats.", "note": "This is one small glass. Its step scatters from glass to glass by 0.6 to 1.2 V, depending on the layer, so only the mean of many is a prediction. A state's shares are as the DFT code divides it among the atoms, and another division would give other shares.", "zero_of_the_shifts": "The blank only adds HfO₂ to HfO₂, which should shift nothing, yet its vacuum step lies 0.26 ± 0.05 V from that of the stack with no layer, for an unknown cause. So the zero of these shifts is unsure by about that much, and those from the blank were mostly more negative than the measured ones.", "threshold_shift_of_all_cells_V": {"mean": -0.318, "standard_error": 0.074, "cells": 126, "mean_from_the_stack_with_no_layer": -0.05}, "r2SCAN": {"vacuum_step_hafnia_less_silica_eV": -0.403, "slab_gap_eV": 1.968, "highest_filled_state_shares": {"Si": 0.0, "O": 0.95, "Hf": 0.05, "V": 0.0, "Y": 0.0}, "lowest_empty_state_shares": {"Si": 0.02, "O": 0.29, "Hf": 0.0, "V": 0.68, "Y": 0.0}, "threshold_shift_V": -1.198, "largest_force_left_eV_per_angstrom": 0.1, "dopants": {"V": {"effective_coordination_number": 3.74, "oxygen_bond_angstrom": 1.698, "share_of_its_oxygens_on_Si": 0.27, "share_of_its_oxygens_on_Hf": 0.41}, "Y": {"effective_coordination_number": 5.54, "oxygen_bond_angstrom": 2.274, "share_of_its_oxygens_on_Si": 0.17, "share_of_its_oxygens_on_Hf": 0.5}}, "Si_O_Si_bridges": 44, "oxygens_on_one_Si": 8, "O_O_bonds": 0}, "structure_from_the_learned_potentials": {"cell_angstrom": [10.5, 10.5, 30.0], "elements": "Si Si Si Si O Si O O O O O O O O Si O Si O O O O Si Si O Si O Si Si O Si O Si O O Si O O Si Si O Si O O O Si O Si O O O O O O O O Si O O O Si O O O O O O Si O O O Si O O O O Hf Hf Hf O O Hf O Hf O Hf O O Hf O O Hf Hf O O Hf Hf O O Hf Hf O O O O Hf O O Hf O Hf O O Hf O O O O O O O Hf O O O O Hf Hf O O O O O Hf Hf O O O O O O O O Hf Hf O O O O V O Y O V O O V O O O O V V O Y V O O O O O", "tags": "10110101010010101001100110010000001010010001110011011111001011010101111012222222211112211112212111111122111221212121221211121121221112221212222211111111111111111111111111", "positions_angstrom": [[7.218, 9.72, 10.759], [0.029, 0.477, 6.367], [3.515, 0.556, 11.328], [0.748, 1.688, 12.204], [0.359, 4.674, 5.728], [9.668, 3.612, 11.077], [9.82, 3.483, 7.75], [9.327, 3.971, 12.664], [0.684, 6.24, 7.938], [7.739, 10.452, 12.127], [0.181, 1.954, 5.716], [3.672, 9.9, 8.019], [10.361, 7.23, 10.299], [10.15, 7.222, 5.739], [3.327, 2.642, 9.232], [7.643, 7.976, 5.817], [10.34, 5.968, 9.33], [6.54, 6.491, 7.615], [8.519, 3.264, 5.447], [3.564, 9.627, 10.605], [2.931, 7.395, 14.092], [5.299, 6.483, 8.627], [2.772, 0.63, 7.418], [4.042, 3.324, 12.449], [9.135, 10.154, 12.933], [7.267, 3.893, 7.669], [9.726, 9.904, 8.888], [2.689, 3.958, 11.857], [4.418, 3.445, 8.118], [9.18, 8.419, 6.244], [9.658, 9.838, 5.568], [4.358, 3.107, 6.548], [4.987, 6.878, 5.536], [2.139, 1.494, 8.646], [4.88, 2.139, 13.226], [1.559, 10.446, 6.576], [4.462, 7.274, 11.989], [0.732, 6.16, 6.308], [6.57, 6.749, 6.027], [5.931, 10.227, 9.898], [3.713, 6.039, 6.199], [9.44, 8.628, 7.863], [3.912, 6.239, 7.803], [4.106, 1.63, 10.231], [4.563, 9.482, 9.343], [5.058, 7.986, 9.163], [8.556, 4.02, 8.624], [9.779, 0.637, 7.812], [4.461, 0.686, 12.62], [2.369, 0.267, 18.9], [2.232, 6.563, 5.806], [10.181, 0.905, 13.17], [5.689, 5.699, 10.006], [9.989, 9.002, 12.19], [8.365, 3.4, 10.108], [0.504, 8.497, 11.038], [7.074, 5.351, 5.376], [8.817, 5.601, 8.947], [0.165, 4.706, 10.363], [9.993, 3.36, 6.139], [10.355, 2.143, 10.944], [1.979, 0.748, 11.802], [3.708, 4.437, 5.851], [0.523, 9.636, 9.843], [3.584, 1.677, 6.459], [1.436, 3.154, 12.62], [7.146, 3.866, 6.045], [2.674, 3.735, 10.224], [1.88, 8.032, 11.729], [8.433, 10.017, 9.779], [2.907, 7.066, 12.528], [5.812, 2.971, 5.814], [8.48, 1.879, 18.428], [0.682, 6.676, 24.571], [7.686, 6.676, 24.564], [4.185, 0.057, 23.093], [5.935, 2.722, 24.194], [7.685, 0.059, 23.095], [5.935, 4.192, 22.801], [9.437, 6.721, 22.608], [9.434, 2.721, 24.2], [5.685, 0.2, 18.921], [2.224, 6.404, 15.664], [7.692, 0.136, 21.035], [9.874, 6.239, 17.095], [5.936, 6.72, 22.608], [9.436, 4.193, 22.81], [4.395, 4.35, 19.088], [1.198, 5.244, 17.386], [4.272, 8.238, 20.716], [9.448, 8.209, 20.486], [7.686, 5.307, 23.091], [7.681, 3.869, 24.621], [3.99, 6.59, 16.719], [0.685, 5.309, 23.096], [9.36, 1.184, 20.371], [5.696, 3.048, 19.606], [9.981, 7.35, 18.762], [0.812, 4.33, 19.172], [4.066, 9.609, 19.187], [0.843, 8.248, 21.081], [0.75, 7.608, 16.376], [2.432, 1.473, 22.611], [2.434, 9.445, 22.81], [2.197, 1.521, 20.432], [0.673, 0.441, 21.096], [6.091, 8.294, 15.495], [0.683, 0.059, 23.096], [5.937, 1.47, 22.611], [5.948, 6.929, 20.421], [2.431, 6.724, 22.613], [7.55, 10.237, 16.764], [4.185, 5.308, 23.092], [0.888, 5.726, 14.245], [4.187, 6.674, 24.566], [3.906, 9.315, 16.942], [9.434, 9.444, 22.805], [4.186, 3.867, 24.619], [4.1, 0.566, 20.898], [5.936, 9.442, 22.804], [6.125, 1.264, 20.478], [7.488, 8.039, 20.546], [6.105, 5.476, 18.85], [0.684, 1.427, 24.571], [5.516, 8.017, 18.447], [7.61, 4.146, 19.506], [2.435, 2.721, 24.196], [7.878, 2.627, 20.731], [7.683, 9.118, 24.621], [0.682, 9.119, 24.622], [9.128, 5.042, 15.343], [1.054, 5.519, 20.685], [2.387, 7.19, 20.588], [2.434, 7.972, 24.198], [4.186, 9.116, 24.62], [0.685, 3.87, 24.624], [7.51, 5.406, 20.975], [7.685, 1.427, 24.57], [3.987, 3.54, 17.31], [4.184, 1.425, 24.565], [2.435, 4.194, 22.807], [9.434, 1.472, 22.614], [5.935, 7.97, 24.194], [9.434, 7.971, 24.194], [0.32, 2.53, 19.814], [8.608, 9.522, 14.346], [8.474, 7.665, 16.456], [8.272, 2.275, 15.661], [6.004, 6.709, 11.464], [4.096, 5.607, 20.716], [7.421, 3.942, 14.164], [9.319, 4.733, 18.532], [4.912, 8.013, 16.865], [2.483, 8.079, 18.815], [5.779, 4.478, 15.442], [8.698, 1.194, 16.863], [0.546, 3.209, 15.121], [6.677, 5.753, 12.594], [4.361, 2.161, 14.789], [2.669, 3.395, 19.654], [7.695, 8.924, 15.711], [10.403, 4.371, 14.264], [2.576, 5.53, 12.112], [0.789, 9.271, 17.985], [4.308, 3.696, 15.654], [3.087, 4.632, 15.022], [6.422, 2.449, 13.128], [7.015, 8.128, 11.163], [9.637, 9.879, 19.388], [10.207, 0.477, 16.748]]}, "structure_after_r2SCAN": {"cell_angstrom": [10.5, 10.5, 30.0], "elements": "Si Si Si Si O Si O O O O O O O O Si O Si O O O O Si Si O Si O Si Si O Si O Si O O Si O O Si Si O Si O O O Si O Si O O O O O O O O Si O O O Si O O O O O O Si O O O Si O O O O Hf Hf Hf O O Hf O Hf O Hf O O Hf O O Hf Hf O O Hf Hf O O Hf Hf O O O O Hf O O Hf O Hf O O Hf O O O O O O O Hf O O O O Hf Hf O O O O O Hf Hf O O O O O O O O Hf Hf O O O O V O Y O V O O V O O O O V V O Y V O O O O O", "tags": "10110101010010101001100110010000001010010001110011011111001011010101111012222222211112211112212111111122111221212121221211121121221112221212222211111111111111111111111111", "positions_angstrom": [[7.226, 9.786, 10.747], [0.029, 0.477, 6.367], [3.553, 0.609, 11.336], [0.802, 1.754, 12.194], [0.359, 4.674, 5.728], [9.695, 3.653, 11.062], [9.82, 3.483, 7.75], [9.359, 4.062, 12.626], [0.684, 6.24, 7.938], [7.77, 10.546, 12.088], [0.181, 1.954, 5.716], [3.672, 9.9, 8.019], [10.287, 7.277, 10.277], [10.15, 7.222, 5.739], [3.324, 2.652, 9.222], [7.643, 7.976, 5.817], [10.33, 5.999, 9.326], [6.54, 6.491, 7.615], [8.519, 3.264, 5.447], [3.627, 9.67, 10.634], [2.905, 7.625, 13.961], [5.299, 6.483, 8.627], [2.772, 0.63, 7.418], [4.104, 3.431, 12.342], [9.171, 10.239, 12.89], [7.267, 3.893, 7.669], [9.726, 9.904, 8.888], [2.716, 4.026, 11.805], [4.418, 3.445, 8.118], [9.18, 8.419, 6.244], [9.658, 9.838, 5.568], [4.358, 3.107, 6.548], [4.987, 6.878, 5.536], [2.139, 1.494, 8.646], [4.908, 2.27, 13.186], [1.559, 10.446, 6.576], [4.485, 7.319, 11.94], [0.732, 6.16, 6.308], [6.57, 6.749, 6.027], [5.952, 10.258, 9.851], [3.713, 6.039, 6.199], [9.44, 8.628, 7.863], [3.912, 6.239, 7.803], [4.125, 1.66, 10.21], [4.577, 9.499, 9.343], [5.055, 7.989, 9.175], [8.556, 4.02, 8.624], [9.779, 0.637, 7.812], [4.495, 0.793, 12.622], [2.28, 0.689, 18.689], [2.232, 6.563, 5.806], [10.221, 0.976, 13.146], [5.705, 5.709, 10.001], [10.02, 9.076, 12.154], [8.387, 3.407, 10.108], [0.494, 8.526, 10.991], [7.074, 5.351, 5.376], [8.817, 5.601, 8.947], [0.185, 4.752, 10.348], [9.993, 3.36, 6.139], [10.407, 2.198, 10.932], [2.01, 0.785, 11.788], [3.708, 4.437, 5.851], [0.544, 9.657, 9.799], [3.584, 1.677, 6.459], [1.505, 3.206, 12.596], [7.146, 3.866, 6.045], [2.66, 3.762, 10.177], [1.899, 8.048, 11.572], [8.442, 10.048, 9.766], [2.91, 7.141, 12.446], [5.812, 2.971, 5.814], [8.468, 2.258, 18.192], [0.598, 7.141, 24.348], [7.601, 7.14, 24.341], [4.101, 0.522, 22.87], [5.85, 3.186, 23.971], [7.6, 0.524, 22.872], [5.85, 4.657, 22.578], [9.352, 7.185, 22.385], [9.349, 3.186, 23.977], [5.59, 0.671, 18.677], [2.132, 6.678, 15.544], [7.604, 0.59, 20.803], [9.773, 6.625, 16.933], [5.851, 7.184, 22.385], [9.351, 4.657, 22.587], [4.304, 4.816, 18.876], [1.15, 5.616, 17.214], [4.191, 8.7, 20.493], [9.365, 8.644, 20.282], [7.601, 5.772, 22.868], [7.596, 4.334, 24.398], [3.896, 6.948, 16.567], [0.6, 5.774, 22.873], [9.288, 1.609, 20.156], [5.603, 3.517, 19.401], [9.909, 7.777, 18.558], [0.738, 4.74, 19.006], [3.988, 10.065, 18.959], [0.776, 8.708, 20.832], [0.642, 7.933, 16.15], [2.347, 1.937, 22.388], [2.349, 9.91, 22.587], [2.118, 1.954, 20.218], [0.595, 0.876, 20.874], [5.945, 8.736, 15.269], [0.598, 0.524, 22.874], [5.852, 1.934, 22.388], [5.86, 7.394, 20.208], [2.346, 7.188, 22.39], [7.547, 10.522, 16.633], [4.1, 5.772, 22.869], [0.853, 5.962, 14.066], [4.102, 7.139, 24.344], [3.744, 9.721, 16.698], [9.349, 9.908, 22.582], [4.101, 4.332, 24.396], [4.021, 1.006, 20.672], [5.851, 9.906, 22.581], [6.036, 1.72, 20.253], [7.397, 8.5, 20.309], [6.003, 5.941, 18.632], [0.6, 1.891, 24.348], [5.421, 8.479, 18.192], [7.506, 4.616, 19.306], [2.35, 3.186, 23.974], [7.799, 3.072, 20.475], [7.599, 9.582, 24.398], [0.597, 9.584, 24.399], [9.111, 5.321, 15.232], [0.96, 5.963, 20.49], [2.31, 7.633, 20.376], [2.349, 8.436, 23.975], [4.101, 9.581, 24.398], [0.6, 4.334, 24.401], [7.423, 5.874, 20.756], [7.6, 1.891, 24.347], [3.885, 3.867, 17.156], [4.099, 1.89, 24.343], [2.35, 4.658, 22.585], [9.349, 1.937, 22.391], [5.85, 8.434, 23.971], [9.349, 8.435, 23.971], [0.256, 2.944, 19.602], [8.638, 9.621, 14.298], [8.201, 7.854, 16.386], [8.301, 2.523, 15.447], [6.02, 6.78, 11.411], [4.018, 6.054, 20.517], [7.414, 4.119, 14.094], [9.246, 5.143, 18.354], [4.76, 8.426, 16.641], [2.433, 8.469, 18.579], [5.762, 4.696, 15.341], [8.696, 1.482, 16.692], [0.578, 3.51, 15.11], [6.708, 5.848, 12.543], [4.322, 2.383, 14.718], [2.599, 3.839, 19.478], [7.576, 9.185, 15.605], [10.38, 4.606, 14.206], [2.604, 5.6, 12.039], [0.74, 9.65, 17.793], [4.256, 3.96, 15.515], [3.091, 4.938, 14.837], [6.451, 2.561, 13.1], [7.037, 8.197, 11.154], [9.567, 10.304, 19.175], [10.215, 0.815, 16.557]]}, "run_times": ["melt and quench of 2 cells with the learned potential PET-MAD, 64 runs (170 atoms): 2,615 to 6,395 s each on 4 vCPUs (AMD EPYC, Intel Xeon).", "r²SCAN relaxation, 128 runs (170 atoms): 99 to 728 s each on 16 vCPUs (AMD EPYC, Intel Xeon).", "HSE06 single point, 4 runs (170 atoms): 606 to 1,028 s each on 16 vCPUs (AMD EPYC, Intel Xeon)."]}